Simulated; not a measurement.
{"formula": "Nb2O2(SO4)3", "space_group": "Pna2_1", "property": "point defect", "of": {"defect": "Ti on Nb's site", "site": ["Nb", "4a", 0.1193, 0.6205, 0.0459]}, "method": {"name": "DD-RSH-CAM supercell at one k-point, with the atoms held where r²SCAN left them after a search in PBEsol, and corrected for its size", "program": "VASP 6.6.1, with our DFT code for the band gap and the permittivities, and pydefect 0.10.1 for the correction", "known_error": "Four deep acceptors' levels were 0.4 to 1.2 eV deeper than measured."}, "notes": ["VASP then ran DD-RSH-CAM on five of the defect's structures and on the perfect cell, with the atoms held. Those are the states that were stable in r²SCAN or might become so, with any other spin that lay lowest in PBEsol but that neither of the two could hold, and the hybrid hasn't tested any other charge. The valence-band top is the perfect cell's highest level, moved by r²SCAN's step from its k-point to the true top, and the gap of 7.1 eV is DD-RSH-CAM's by our DFT code. DD-RSH-CAM's share of exact exchange falls from 100% at short range to 33% at long range, which is the inverse of the crystal's electronic permittivity, and is half way between at 0.4 Å. Where a band edge is made of d levels whose shell isn't full, DD-RSH-CAM's gap can be far too wide: by 1 to 3 eV in the monoxides from MnO to NiO (Liu et al., 2020, J. Phys.: Condens. Matter 32, 015502). In our tests it is 0.7 eV too wide in TiO₂, whose shell is empty, and in LiCoO₂, whose cobalt has no moment, it is 6.5 eV where HSE06 gives 4.2.", "This Ti has no valence electron left to give once the defect's charge is −1, so at +3 the further holes are on the host's atoms. Only the nearest neighbours are listed, so longer bonds may be left out.", "The remaining notes are on the crystal's structure and ground state.", "In a wide-gap oxide of Ti, V, Nb, Ta, Mo or W, the gap in r²SCAN is typically 0 to 15% below the measured edge of absorption, by our tests."], "caution": "Some of these results are doubtful; see the notes after them.", "values": {"host_band_gap_eV": 7.09, "stable_charges": null, "transition_levels": [{"charges": "+3/+2", "above_valence_band_eV": 0.17, "below_conduction_band_eV": 6.91}, {"charges": "+2/0", "above_valence_band_eV": null, "below_conduction_band_eV": null}, {"charges": "0/-1", "above_valence_band_eV": 3.38, "below_conduction_band_eV": 3.71}]}, "structure": {"cell": {"a": 9.964, "b": 11.889, "c": 8.686}, "sites": [["Nb", "4a", 0.0646, 0.1242, 0], ["Nb", "4a", 0.1193, 0.6205, 0.0459], ["S", "4a", 0.0542, 0.1392, 0.4323], ["S", "4a", 0.1675, 0.496, 0.6546], ["S", "4a", 0.2413, 0.3562, 0.1101], ["O", "4a", 0.0074, 0.0389, 0.5185], ["O", "4a", 0.0386, 0.7667, 0.9661], ["O", "4a", 0.0533, 0.4615, 0.5463], ["O", "4a", 0.0581, 0.1161, 0.2694], ["O", "4a", 0.0691, 0.1312, 0.8069], ["O", "4a", 0.1141, 0.5739, 0.7689], ["O", "4a", 0.1234, 0.6497, 0.2348], ["O", "4a", 0.1282, 0.8218, 0.5386], ["O", "4a", 0.137, 0.281, 0.0421], ["O", "4a", 0.1869, 0.1733, 0.4917], ["O", "4a", 0.2121, 0.4693, 0.0445], ["O", "4a", 0.2368, 0.3996, 0.7109], ["O", "4a", 0.2425, 0.3546, 0.2736], ["O", "4a", 0.2459, 0.0627, 0.0427]], "relaxed_in": "r²SCAN", "starting_structure": "a measured one from the Crystallography Open Database"}, "ground_state": {"method": "r²SCAN", "program": "our DFT code", "energy_above_hull_meV_per_atom": 0, "magnetic_order": "none"}, "notes_on_the_results": {"notes": ["Charges from +3 to −1 were calculated, in a supercell of 76 atoms whose images lie 8.7 Å apart. There, at one mean-value k-point, away from Γ, VASP relaxed 19 defect structures with PBEsol, and then, with r²SCAN, the best at each charge that the defect held. A relaxation stops, often at its first step in the second functional, once it is predicted to gain under 4 meV more in the first or 8 meV in the second, and that gain is counted. One that runs out of steps may have up to 50 meV left. The size correction (after Kumagai and Oba) uses a static permittivity of 5.2 to 10.8 by axis. Of two sites it is on the one that is lowest at a charge of −1, by 0.03 eV in PBEsol. Its other charges were started only there, and on another site its levels may differ.", "At a charge of +1 it was run only without spin, between two states that have spin. So a lower state there may have been missed, and the level that skips it isn't settled.", "As the Fermi level rises through the gap, the defect's charge seems to go from +3 to +2, then 0, then −1. (+3/+2) lies 0.17 eV above the valence-band top and 6.91 eV below the conduction-band bottom. (+2/0) isn't settled, and came out 2.60 eV above the valence-band top and 4.49 eV below the conduction-band bottom. It takes more than one electron at once, but there the charge +1 lies 0.08 eV higher, so near that a negative U isn't shown. (0/−1) lies 3.38 eV above the valence-band top and 3.71 eV below the conduction-band bottom.", "Counting from the valence-band top, the study from r²SCAN's energies, in HSE06's gap of 4.7 eV, has (+2/+1) at 1.41 eV; (+1/0) at 1.42 eV; (0/−1) at 1.55 eV. That puts (+2/+1) 3.34 eV, (+1/0) 3.32 eV and (0/−1) 3.19 eV below HSE06's conduction-band bottom.", "At a charge of −1, it has 4 O at 1.62 to 2.05 Å, where Nb had 4 O at 1.68 to 2.04 Å. At a charge of 0, with one unpaired electron and 77% of the atoms' spin on one O, it has 5 O at 1.79 to 2.00 Å, where Nb had 5 O at 1.68 to 2.08 Å, and lies 0.3 Å off the site. At a charge of +2, with one unpaired electron and 92% of the atoms' spin on two O, it has 5 O at 1.85 to 2.02 Å, where Nb had 5 O at 1.68 to 2.08 Å (of which 1 O is now 2.31 Å away), and lies 0.3 Å off the site, and 2 O atoms have moved 0.9 Å off their sites, and two O have formed a bond of 1.31 Å. At a charge of +3, it has 5 O at 1.83 to 2.04 Å, where Nb had 5 O at 1.68 to 2.08 Å (of which 1 O is now 2.41 Å away), and lies 0.3 Å off the site, and 2 O atoms have moved 0.9 to 1.0 Å off their sites, and two O have formed a bond of 1.25 Å.", "At a charge of +3, DD-RSH-CAM leaves a force of 6.5 eV/Å, net of any in the perfect cell, on an atom, so that state might gain up to some tenths of an eV by relaxing.", "Where Ti has a partly filled d or f shell, its levels are less sure, since its structures and spins come from semilocal functionals, and a hybrid too can misplace such a shell. That near the valence-band top, and at so high a charge, (+3/+2) may not lie in the gap at all, given the error of the correction for the cell's size.", "In the study in r²SCAN, the last hole at a charge of +3 is bound hardly more deeply, if at all, than one that traps itself in the perfect crystal, which gains 1.02 eV with its self-interaction avoided. So it may belong or pass to the host, and that charge may not be stable."]}, "run_times": {"this_property": ["Our DFT code, r²SCAN DFPT permittivity and Born charges with their ground state (76 atoms, 12 k-points, further k-points of its own for the field's response): 1.9 min on 16 vCPUs (Intel Xeon).", "Our DFT code, RPA@r²SCAN dielectric matrix at one q-point with its ground state (76 atoms, 1 k-point, 4,292 empty bands, 100 eV screening cutoff): 6.7 min on 16 vCPUs (Intel Xeon).", "Our DFT code, DD-RSH-CAM single point (76 atoms, 4 k-points): 5.5 min on 32 vCPUs (Intel Xeon).", "Our DFT code, DD-RSH-CAM's screened stand-in single point with band energies (76 atoms, 4 k-points, bands at 3 k-points): 7.0 min on 32 vCPUs (Intel Xeon).", "Our DFT code, r²SCAN single point (76 atoms, 12 k-points): 90 s on 4 vCPUs (Intel Xeon Platinum 8124M).", "Our DFT code, HSE06 single point with band energies (76 atoms, 4 k-points, bands at 3 k-points): 6.2 min on 32 vCPUs (Intel Xeon).", "Our DFT code, r²SCAN single point with band energies (76 atoms, 24 k-points, bands at 4 k-points): 94 s on 4 vCPUs (Intel Xeon 6975P-C).", "Our DFT code, r²SCAN DFPT Γ-point phonons, permittivity and Born charges with their ground state (76 atoms, 12 k-points, further k-points of its own for the field's response): 11 min on 16 vCPUs (Intel Xeon 6975P-C).", "pydefect, finite-size charge corrections, 24 runs: 2 to 3 s each on 4 vCPUs, summing to 52 s.", "Its runs, timed or not, include those on the perfect crystal, and the semilocal search for the defect's structures."]}}